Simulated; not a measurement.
{"formula": "NaLa(SO4)2", "space_group": "P-1", "property": "dielectric response", "method": {"name": "r²SCAN perturbation theory, at 0 K", "program": "dft", "known_error": "In our tests against measurements, in r²SCAN, electronic permittivities of main-group and closed-shell compounds were typically 4% too high (65 crystals), and static ones under 20 were 4% off (85, mostly measured at room temperature)."}, "notes": ["The indices and the reflectance, at normal incidence, hold well below the gap and above the vibrations, and the polarisability is by Clausius and Mossotti's relation. A single permittivity is a mean over directions, and the single index and the reflectance follow from the mean electronic permittivity. The principal indices are listed lowest first, and the birefringence is their spread.", "Tensors have x along a and y in the plane of a and b, and a Born tensor is that of the atom at its site's listed position, with a row for each direction of the field. An element's sites are numbered in the structure's order.", "The listed frequencies are harmonic, at Γ and transverse, with each degenerate set given once. Stability away from Γ wasn't calculated.", "The remaining notes are on the crystal's structure and ground state.", "The gap in r²SCAN is typically 20 to 30% too narrow, by our tests."], "caution": "The crystal's structure or ground state is in some doubt; see the notes after the results.", "structure": {"cell": {"a": 6.449, "b": 6.757, "c": 7.083, "alpha": 87.47, "beta": 88.37, "gamma": 77.68}, "sites": [["Na", "2i", 0.0812, 0.211, 0.1514], ["La", "2i", 0.3787, 0.2719, 0.6769], ["S", "2i", 0.1219, 0.7018, 0.3382], ["S", "2i", 0.3953, 0.8003, 0.8241], ["O", "2i", 0.013, 0.6224, 0.186], ["O", "2i", 0.0389, 0.2374, 0.5106], ["O", "2i", 0.2208, 0.8699, 0.2703], ["O", "2i", 0.2291, 0.9786, 0.8718], ["O", "2i", 0.3037, 0.542, 0.4087], ["O", "2i", 0.2965, 0.6273, 0.7967], ["O", "2i", 0.4398, 0.2515, 0.0313], ["O", "2i", 0.5019, 0.1365, 0.3548]], "relaxed_in": "r²SCAN", "starting_structure": "a calculated one from the Materials Project"}, "values": {"static_permittivity": 9.6, "electronic_permittivity": 2.81, "ionic_permittivity": 6.79, "refractive_index": 1.68, "principal_refractive_indices": [1.637, 1.681, 1.712], "birefringence": 0.075, "reflectance_below_the_gap": 0.064, "electronic_polarisability_Å3_per_formula_unit": 13.5, "static_permittivity_tensor": [[9.39, 0.61, 0.56], [0.61, 9.84, 0.2], [0.56, 0.2, 9.58]], "electronic_permittivity_tensor": [[2.92, 0.02, 0.03], [0.02, 2.79, -0.06], [0.03, -0.06, 2.73]], "born_charges_e": [{"site": "Na", "mean": 1.21, "tensor": [[1.25, -0.02, -0.07], [-0.04, 1.16, 0.07], [-0.01, 0.03, 1.23]]}, {"site": "La", "mean": 4.27, "tensor": [[4.49, 0.06, 0.28], [0.17, 4.27, -0.26], [-0.06, -0.1, 4.07]]}, {"site": "S1", "mean": 3.49, "tensor": [[4.6, 0.04, 0.05], [-0.31, 3.03, -0.18], [0.28, -0.3, 2.84]]}, {"site": "S2", "mean": 3.73, "tensor": [[3.26, 0.17, -0.04], [0.24, 3.93, -0.1], [0.47, -0.31, 4.02]]}, {"site": "O1", "mean": -1.49, "tensor": [[-2.05, -0.2, -0.45], [-0.06, -1.03, -0.19], [-0.39, -0.24, -1.39]]}, {"site": "O2", "mean": -1.48, "tensor": [[-2.18, 0.22, 0.36], [0.22, -0.93, -0.2], [0.24, -0.15, -1.34]]}, {"site": "O3", "mean": -1.51, "tensor": [[-2.12, -0.44, 0.2], [-0.33, -1.45, 0.3], [0.16, 0.34, -0.96]]}, {"site": "O4", "mean": -1.51, "tensor": [[-1.27, 0.26, 0.19], [0.35, -2.11, 0.03], [0.15, -0.03, -1.16]]}, {"site": "O5", "mean": -1.7, "tensor": [[-2.07, 0.54, -0.34], [0.52, -1.77, 0.61], [-0.29, 0.67, -1.25]]}, {"site": "O6", "mean": -1.62, "tensor": [[-1.32, -0.66, -0.15], [-0.74, -2.48, -0.37], [-0.23, -0.32, -1.07]]}, {"site": "O7", "mean": -1.64, "tensor": [[-1.42, 0.12, -0.64], [0.11, -1.01, 0.23], [-0.97, 0.26, -2.49]]}, {"site": "O8", "mean": -1.75, "tensor": [[-1.17, -0.11, 0.61], [-0.14, -1.6, 0.06], [0.64, 0.14, -2.48]]}], "infrared_active_frequencies_cm-1": [94, 117, 122, 130, 133, 147, 160, 170, 175, 186, 189, 204, 212, 221, 236, 407, 435, 465, 523, 575, 589, 598, 619, 641, 656, 983, 989, 1044, 1066, 1109, 1147, 1162, 1174], "permittivity_that_each_adds": [0.57, 0.09, 0.25, 0.95, 0.17, 1.6, 0.24, 0.11, 0.43, 1.15, 0.17, 0.02, 0.07, 0.11, 0.12, 0.0, 0.01, 0.0, 0.0, 0.05, 0.03, 0.0, 0.04, 0.04, 0.04, 0.01, 0.03, 0.08, 0.13, 0.06, 0.06, 0.11, 0.02], "other_optical_frequencies_cm-1": [79, 89, 93, 101, 109, 124, 127, 130, 139, 150, 167, 179, 186, 190, 206, 212, 220, 232, 407, 442, 470, 519, 583, 596, 602, 622, 644, 656, 987, 1003, 1065, 1084, 1123, 1131, 1151, 1172], "highest_polar_longitudinal_frequency_cm-1": 1253}, "ground_state": {"method": "r²SCAN", "program": "dft", "energy_above_hull_meV_per_atom": 0, "magnetic_order": "none"}, "notes_on_the_results": {"notes": ["Of the 6.79 that the ions add to the mean permittivity, 1.60 comes from the vibration at 147 cm⁻¹ (kinetic energy 43% O, 31% La, 13% Na and 12% S), 1.15 from that at 186 cm⁻¹ (53% O, 22% Na and 15% La) and 0.95 from that at 130 cm⁻¹ (45% O, 24% La, 16% Na and 15% S). The lowest vibration that adds 0.1 or more is at 94 cm⁻¹ (80% Na), and adds 0.57. The polar vibrations' mean frequency, weighted by what each adds and taken over inverse squares, is 150 cm⁻¹.", "The lowest optical vibration's kinetic energy is 48% O, 31% La and 13% Na, and the highest one's 56% O and 44% S.", "The structure's symmetry forbids piezoelectricity.", "The remaining notes are on the crystal's structure and ground state.", "Learned potentials relaxed some other structures of this formula and put them higher, and DFT didn't calculate them, so one may still be lower."]}, "run_times": {"this_property": ["r²SCAN DFPT Γ-point phonons, permittivity and Born charges with their ground state (24 atoms, 36 k-points, further k-points of its own for the field's response): 53 s on 16 vCPUs (AMD EPYC)."]}}